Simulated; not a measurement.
{"formula": "Sb2Te3", "space_group": "C2/m", "property": "point defect", "of": {"defect": "I on Te's site", "site": ["Te", "4i", 0.427, 0, 0.1381]}, "method": {"name": "HSE06 supercell at one k-point, with the atoms held where r²SCAN+rVV10 left them after a search in PBEsol, and corrected for its size", "program": "VASP 6.6.1, with our DFT code for the band gap and the permittivities, and pydefect 0.10.1 for the correction", "known_error": "Twenty donors' levels were 0.13 eV from measured ones on average, but the eight deeper than 0.1 eV were 0.3 off and the worst 1.2."}, "notes": ["Only the nearest neighbours are listed, so longer bonds may be left out.", "A shallow level's depth isn't the hybrid's own, since the model takes its mass and permittivity from the study in r²SCAN.", "The remaining notes are on the crystal's structure and ground state.", "Without spin–orbit coupling, a narrow gap in r²SCAN+rVV10 of a compound of Sb, Te, Hg or Tl can be too wide as well as too narrow.", "With spin–orbit coupling a gap in r²SCAN+rVV10 is usually too narrow, so it needn't be nearer the real one than the gap without."], "caution": "Some of these results are doubtful; see the notes after them.", "structure": {"cell": {"a": 15.457, "b": 4.247, "c": 10.175, "beta": 95.4}, "sites": [["Sb", "4i", 0.0185, 0, 0.2855], ["Sb", "4i", 0.2352, 0, 0.6837], ["Te", "4i", 0.1698, 0, 0.1454], ["Te", "4i", 0.3638, 0, 0.5035], ["Te", "4i", 0.427, 0, 0.1381]], "relaxed_in": "r²SCAN+rVV10", "starting_structure": "a calculated one from the Materials Project"}, "values": {"host_band_gap_eV": 0.52, "stable_charges": [1, 0], "transition_levels": [{"charges": "+1/0", "above_valence_band_eV": 0.52, "below_conduction_band_eV": 0.0, "kind": "shallow donor"}]}, "ground_state": {"method": "r²SCAN+rVV10", "program": "our DFT code", "energy_above_hull_meV_per_atom": 35, "magnetic_order": "none"}, "notes_on_the_results": {"notes": ["Charges from +1 to −1 were calculated, in a supercell of 50 atoms whose images lie 10.2 Å apart. There, at one mean-value k-point, away from Γ, VASP relaxed ten defect structures with PBEsol, and then, with r²SCAN+rVV10, the best at each charge that the defect held. A relaxation stops, often at its first step in the second functional, once it is predicted to gain under 4 meV more in the first or 8 meV in the second, and that gain is counted. One that runs out of steps may have up to 50 meV left. The size correction (after Kumagai and Oba) uses a static permittivity of 17 to 183 by axis, from our DFT code's perturbation theory with r²SCAN. That functional gives this crystal a direct gap of only 0.43 eV, so the permittivity is a rough one, from a coarse k-mesh that avoids the points of high symmetry. Of three sites it is on the one that is lowest at a charge of +1, by 0.27 and 0.29 eV in PBEsol. Its other charges were started only there, and on another site its levels may differ.", "VASP then ran HSE06 on three of the defect's structures and on the perfect cell, with the atoms held. Those are the states that were stable in r²SCAN or might become so, and the hybrid hasn't tested any other charge. The valence-band top is the perfect cell's highest level, moved by r²SCAN's step from its k-point to the true top, and the gap of 0.5 eV is HSE06's by our DFT code. These values leave out spin–orbit coupling, which narrows the ground state's gap by 0.11 eV.", "As the Fermi level rises through the gap, the defect's charge goes from +1 to 0. (+1/0) is shallow: no deeper state of its electron was found, and a hydrogen-like model with a calculated band mass of 0.16 free-electron masses binds it by under 0.01 eV. No negative state was found to be stable in the gap (though the crossing (+1/−1) lies only 0.13 eV inside the conduction band).", "Counting from the valence-band top, the study from r²SCAN+rVV10's energies, in the same gap, has (+1/0) shallow, under 0.01 eV from the conduction-band bottom by a hydrogen-like model.", "At a charge of +1, it has 4 Sb at 3.20 to 3.81 Å and 3 Te at 3.82 to 3.89 Å, where Te had 4 Sb at 2.89 to 3.86 Å and 3 Te at 3.78 to 3.93 Å.", "In HSE06 some of the charge is in a band at a charge of 0, so that state is left out.", "At a charge of −1 at least one starting structure didn't settle, or rearranged the whole cell, and is left out.", "These further numbers aren't settled. A state at a charge of 0 isn't counted, since some of the charge is in a band. If it is counted, then by HSE06's own states, at +1, 0 and −1, (+1/0) lies 0.38 eV inside the conduction band. The energy of so spread an electron depends on the cell. At its one k-point, the perfect crystal's lowest empty level lies 0.57 eV above the conduction-band bottom, and the electron gains up to 0.08 eV by exchange with itself.", "The remaining notes are on the crystal's structure and ground state.", "The crystal lies 35 meV per atom above another structure of this formula, a measured one (COD 9007590) in space group R-3m, whose strongest bonds, judged by their lengths, form layers."]}, "run_times": {"this_property": ["Our DFT code, r²SCAN single point, 2 runs (10 atoms): 9 s (36 k-points) and 16 s (120 k-points) on 4 vCPUs (AMD EPYC).", "Our DFT code, r²SCAN single point with band energies, 4 runs (10 atoms, 81 k-points): from 7 s (bands at 68 k-points) to 13 s (bands at 132 k-points) on 16 vCPUs (AMD EPYC), summing to 39 s.", "Our DFT code, r²SCAN single point with band energies, 3 runs (10 atoms): from 7 s (60 k-points, bands at 4 k-points) to 18 s (81 k-points, bands at 30 k-points) on 4 vCPUs (AMD EPYC), summing to 38 s.", "Our DFT code, HSE06 single point with band energies (10 atoms, 60 k-points, bands at 11 k-points): 5.7 min on 16 vCPUs (AMD EPYC).", "Our DFT code, r²SCAN DFPT permittivity and Born charges with their ground state (10 atoms, 30 k-points): 2.9 min on 16 vCPUs (AMD EPYC).", "Our DFT code, r²SCAN DFPT Γ-point phonons with their ground state (10 atoms, 30 k-points): 6.9 min on 16 vCPUs (AMD EPYC).", "pydefect, finite-size charge corrections, 11 runs: 2 to 4 s each on 4 vCPUs, summing to 31 s.", "Its runs, timed or not, include those on the perfect crystal, and the semilocal search for the defect's structures."]}}